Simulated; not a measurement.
{"material": "amorphous SiO₂/largely crystalline HfO₂ with an oxide layer of 75% Ta and 25% Mo", "family": "dipole layers between amorphous silica and largely crystalline hafnia", "design": {"dopant": "Mo", "codopant": "Ta", "share": 75}, "added_cations_1e14_per_cm2": {"Mo": 1.81, "Ta": 5.44}, "method": "Learned potentials made this structure. NEP89 quenched the two films, and PET-MAD relaxed them, and then, with every mass set to 25 u, melted the middle of the stack at 5000 K, held it at 3200 K for 4.5 ps, cooled it to 1400 K in 9 ps and then to 100 K, and relaxed it. r²SCAN at 500 eV (PAW, Γ point, dipole correction) then relaxed it for up to 12 steps, towards 0.12 eV/Å. Atoms tagged 0 stayed where the potentials put them, and those tagged 2 moved as one body. The undoped stacks' and crystalline oxides' values were calculated beforehand in the DFT code, with the same PAW files. A threshold shift is the vacuum step of a blank, which is the same stack with a layer of HfO₂, less this stack's.", "check_against_measurements": "This method missed its check: for six elements, differences between mean shifts were 0.32 V off, where 0.25 was allowed and predicting no change gives 0.44. That supports a large change's direction, and not its size. The other quantities are unchecked. No measured shift was compared for Mo.", "limits": "There is no silicon channel, gate metal or fixed charge, and the layer was put at the interface by hand. The potentials have no explicit long-range electrostatics. PET-MAD's energies favour large dipoles more than r²SCAN's do, so it probably exaggerates differences between layers. The slab's free faces can set its gap. The melt's height is fixed by an assumed volume for each oxide, which the added thickness mostly repeats.", "note": "This is one small glass. Its step scatters from glass to glass by 0.6 to 1.2 V, depending on the layer, so only the mean of many is a prediction. A state's shares are as the DFT code divides it among the atoms, and another division would give other shares.", "zero_of_the_shifts": "The blank only adds HfO₂ to HfO₂, which should shift nothing, yet its vacuum step lies 0.26 ± 0.05 V from that of the stack with no layer, for an unknown cause. So the zero of these shifts is unsure by about that much, and those from the blank were mostly more negative than the measured ones.", "threshold_shift_of_all_cells_V": {"mean": -0.332, "standard_error": 0.071, "cells": 123, "mean_from_the_stack_with_no_layer": -0.061}, "r2SCAN": {"vacuum_step_hafnia_less_silica_eV": -1.558, "slab_gap_eV": 3.033, "highest_filled_state_shares": {"O": 0.94, "Si": 0.0, "Hf": 0.04, "Ta": 0.02, "Mo": 0.0}, "lowest_empty_state_shares": {"O": 0.38, "Si": 0.01, "Hf": 0.03, "Ta": 0.03, "Mo": 0.56}, "threshold_shift_V": -0.387, "largest_force_left_eV_per_angstrom": 0.091, "dopants": {"Mo": {"effective_coordination_number": 4.03, "oxygen_bond_angstrom": 1.792, "share_of_its_oxygens_on_Si": 0.22, "share_of_its_oxygens_on_Hf": 0.33}, "Ta": {"effective_coordination_number": 5.47, "oxygen_bond_angstrom": 1.952, "share_of_its_oxygens_on_Si": 0.16, "share_of_its_oxygens_on_Hf": 0.56}}, "Si_O_Si_bridges": 45, "oxygens_on_one_Si": 6, "O_O_bonds": 0}, "structure_from_the_learned_potentials": {"cell_angstrom": [10.5, 10.5, 30.0], "elements": "O O O O O Si Si O Si Si Si Si O O O O O O Si O O O Si O Si Si O Si Si O O O O O O Si O O O O Si O O O O Si Si Si O O O Si Si Si O O O O O O O Si O O O Si O O Si Si O O Hf Hf O Hf Hf O Hf O O O O O Hf O O O O Hf O O Hf Hf Hf Hf Hf O Hf O O Hf Hf O O O O O O O O Hf O O Hf O Hf O O O O O Hf O O Hf O O O O O Hf O O O O Hf O Hf O O O Hf O Ta Mo O O O O O O O Ta O O Mo O O O O O O Ta O Ta O Ta Ta O O O O", "tags": "11100010101011010011110001001100010111001110101101010011110111000111000021212112221112111112212111112221211122222222222121111112212221112112122211111111111111111111111111111", "positions_angstrom": [[7.498, 0.54, 10.011], [1.486, 7.66, 9.938], [10.168, 8.495, 12.585], [3.056, 2.138, 5.286], [9.836, 2.84, 7.579], [6.588, 8.017, 8.536], [9.643, 6.944, 12.403], [6.633, 6.939, 7.332], [2.896, 8.235, 9.384], [5.746, 5.693, 6.844], [5.871, 3.576, 11.234], [9.728, 3.36, 6.024], [9.589, 9.484, 10.268], [4.41, 1.139, 14.281], [7.892, 8.933, 8.381], [0.799, 0.281, 11.824], [4.562, 0.267, 6.453], [6.863, 2.815, 7.519], [6.705, 6.587, 11.345], [2.226, 2.58, 11.488], [6.948, 2.5, 11.817], [6.471, 7.278, 9.922], [1.737, 2.535, 6.12], [1.404, 1.349, 7.196], [3.181, 6.99, 6.699], [1.041, 6.082, 10.038], [0.522, 5.616, 8.528], [4.098, 9.515, 7.32], [9.948, 9.871, 11.789], [4.241, 9.222, 13.261], [2.936, 9.624, 8.472], [5.341, 8.984, 8.209], [10.031, 4.957, 6.15], [10.309, 2.587, 12.41], [1.696, 6.51, 6.298], [0.813, 1.831, 11.318], [3.846, 8.441, 10.682], [3.005, 7.019, 12.727], [3.284, 7.019, 8.334], [5.412, 4.876, 8.205], [5.253, 10.41, 13.688], [0.411, 1.813, 9.737], [6.658, 4.98, 11.177], [1.871, 3.975, 6.888], [4.417, 3.91, 11.887], [6.883, 3.196, 5.924], [2.983, 5.946, 13.937], [2.793, 4.074, 11.763], [3.531, 8.483, 6.197], [2.324, 4.629, 13.229], [0.426, 2.668, 5.164], [4.167, 8.006, 12.21], [5.512, 3.273, 8.319], [0.095, 1.511, 8.151], [10.416, 6.113, 11.218], [8.108, 7.064, 11.919], [2.229, 5.059, 10.572], [1.982, 8.931, 17.098], [6.562, 4.777, 5.795], [6.082, 0.159, 12.31], [8.715, 0.398, 12.275], [8.582, 10.122, 9.182], [9.449, 0.382, 8.054], [4.343, 6.039, 6.119], [8.344, 2.953, 5.316], [7.299, 0.923, 11.591], [5.485, 2.857, 9.839], [5.544, 7.162, 12.292], [0.892, 5.282, 6.99], [4.426, 1.811, 6.077], [4.299, 2.592, 7.5], [5.72, 2.302, 5.229], [7.363, 1.841, 24.406], [0.213, 3.11, 20.478], [2.11, 0.697, 24.825], [0.441, 7.926, 20.672], [3.862, 1.847, 24.406], [5.52, 9.578, 21.142], [9.415, 0.213, 19.298], [2.107, 5.951, 24.833], [0.36, 3.1, 22.827], [9.11, 8.39, 24.775], [5.903, 7.127, 20.43], [8.453, 6.457, 17.525], [3.981, 2.91, 20.755], [5.615, 0.697, 24.829], [6.306, 0.59, 17.317], [0.344, 5.239, 20.1], [3.685, 0.911, 17.63], [7.345, 3.154, 20.736], [1.566, 3.409, 18.854], [0.358, 5.626, 23.019], [3.858, 7.101, 24.403], [0.443, 10.069, 16.259], [9.111, 9.758, 23.297], [5.445, 5.545, 19.274], [7.388, 8.52, 20.732], [5.579, 4.314, 21.211], [9.032, 5.491, 19.12], [2.166, 6.795, 21.052], [9.108, 5.949, 24.836], [0.36, 1.844, 24.406], [5.612, 9.762, 23.3], [5.832, 1.944, 20.139], [5.61, 5.953, 24.833], [3.858, 9.327, 19.113], [7.444, 5.174, 15.26], [3.476, 1.141, 20.14], [7.363, 0.376, 23.008], [5.61, 3.139, 24.78], [9.111, 3.135, 24.789], [2.109, 9.764, 23.297], [2.107, 8.392, 24.769], [0.359, 8.352, 22.816], [7.361, 7.098, 24.405], [0.359, 0.379, 23.011], [9.11, 4.508, 23.314], [7.37, 3.098, 22.827], [5.606, 8.393, 24.775], [3.721, 6.672, 19.221], [3.861, 8.353, 22.817], [8.939, 7.184, 20.312], [2.071, 0.041, 19.126], [2.117, 9.358, 21.052], [7.379, 10.032, 19.419], [5.316, 0.245, 19.156], [2.296, 3.08, 16.113], [7.365, 8.348, 22.819], [3.859, 5.625, 23.02], [3.932, 4.212, 19.251], [3.864, 0.379, 23.013], [5.61, 4.513, 23.311], [2.112, 3.138, 24.781], [0.533, 0.819, 17.784], [9.006, 4.273, 21.199], [0.057, 5.529, 16.392], [0.358, 7.1, 24.403], [7.247, 4.541, 19.238], [3.85, 8.119, 20.69], [9.109, 0.692, 24.827], [7.916, 8.116, 15.409], [7.362, 5.625, 23.019], [2.107, 4.511, 23.31], [3.862, 3.101, 22.824], [1.419, 7.14, 16.837], [9.621, 2.067, 14.114], [8.831, 1.947, 20.157], [10.392, 8.001, 16.052], [4.491, 5.544, 14.44], [0.336, 9.291, 19.222], [2.181, 5.326, 17.496], [7.969, 2.334, 14.257], [2.207, 4.006, 21.172], [2.206, 5.396, 19.526], [10.298, 3.013, 15.454], [9.751, 3.736, 18.264], [7.096, 9.655, 16.532], [9.923, 0.39, 14.628], [6.299, 9.986, 14.864], [5.051, 3.078, 15.99], [1.036, 7.011, 18.756], [9.674, 6.267, 13.857], [5.461, 5.67, 17.269], [0.82, 3.873, 17.088], [6.285, 8.49, 17.454], [8.835, 6.556, 15.64], [9.196, 9.591, 21.172], [5.648, 4.78, 15.698], [3.451, 1.621, 15.917], [2.024, 0.521, 15.419], [8.838, 10.08, 17.155], [2.291, 6.639, 15.197], [0.73, 1.188, 20.244]]}, "structure_after_r2SCAN": {"cell_angstrom": [10.5, 10.5, 30.0], "elements": "O O O O O Si Si O Si Si Si Si O O O O O O Si O O O Si O Si Si O Si Si O O O O O O Si O O O O Si O O O O Si Si Si O O O Si Si Si O O O O O O O Si O O O Si O O Si Si O O Hf Hf O Hf Hf O Hf O O O O O Hf O O O O Hf O O Hf Hf Hf Hf Hf O Hf O O Hf Hf O O O O O O O O Hf O O Hf O Hf O O O O O Hf O O Hf O O O O O Hf O O O O Hf O Hf O O O Hf O Ta Mo O O O O O O O Ta O O Mo O O O O O O Ta O Ta O Ta Ta O O O O", "tags": "11100010101011010011110001001100010111001110101101010011110111000111000021212112221112111112212111112221211122222222222121111112212221112112122211111111111111111111111111111", "positions_angstrom": [[7.527, 0.546, 9.992], [1.497, 7.64, 9.949], [10.166, 8.435, 12.569], [3.056, 2.138, 5.286], [9.836, 2.84, 7.579], [6.588, 8.017, 8.536], [9.656, 6.878, 12.366], [6.633, 6.939, 7.332], [2.893, 8.228, 9.38], [5.746, 5.693, 6.844], [5.866, 3.516, 11.223], [9.728, 3.36, 6.024], [9.588, 9.445, 10.256], [4.53, 1.001, 14.203], [7.892, 8.933, 8.381], [0.799, 0.228, 11.803], [4.562, 0.267, 6.453], [6.863, 2.815, 7.519], [6.727, 6.517, 11.315], [2.213, 2.517, 11.475], [6.882, 2.406, 11.855], [6.503, 7.238, 9.904], [1.737, 2.535, 6.12], [1.404, 1.349, 7.196], [3.181, 6.99, 6.699], [1.054, 6.059, 10.027], [0.522, 5.616, 8.528], [4.098, 9.515, 7.32], [9.952, 9.814, 11.779], [4.222, 9.104, 13.229], [2.936, 9.624, 8.472], [5.341, 8.984, 8.209], [10.031, 4.957, 6.15], [10.259, 2.528, 12.36], [1.696, 6.51, 6.298], [0.797, 1.783, 11.306], [3.866, 8.391, 10.66], [3.055, 6.867, 12.669], [3.284, 7.019, 8.334], [5.412, 4.876, 8.205], [5.309, 10.233, 13.614], [0.396, 1.793, 9.732], [6.681, 4.906, 11.157], [1.871, 3.975, 6.888], [4.404, 3.864, 11.83], [6.883, 3.196, 5.924], [3.104, 5.804, 13.892], [2.78, 4.011, 11.738], [3.531, 8.483, 6.197], [2.345, 4.521, 13.229], [0.426, 2.668, 5.164], [4.179, 7.901, 12.17], [5.512, 3.273, 8.319], [0.095, 1.511, 8.151], [10.403, 6.075, 11.162], [8.115, 6.994, 11.918], [2.217, 5.008, 10.558], [2.028, 8.75, 17.047], [6.562, 4.777, 5.795], [6.111, -0.02, 12.22], [8.716, 0.347, 12.27], [8.596, 10.11, 9.175], [9.449, 0.382, 8.054], [4.343, 6.039, 6.119], [8.344, 2.953, 5.316], [7.289, 0.852, 11.574], [5.513, 2.806, 9.82], [5.567, 7.087, 12.257], [0.892, 5.282, 6.99], [4.426, 1.811, 6.077], [4.299, 2.592, 7.5], [5.72, 2.302, 5.229], [7.428, 1.528, 24.263], [0.283, 2.811, 20.337], [2.175, 0.385, 24.683], [0.514, 7.637, 20.543], [3.927, 1.535, 24.263], [5.584, 9.281, 21.004], [9.463, -0.074, 19.135], [2.172, 5.639, 24.691], [0.425, 2.788, 22.684], [9.175, 8.078, 24.632], [5.99, 6.833, 20.291], [8.573, 6.249, 17.442], [4.048, 2.604, 20.612], [5.68, 0.385, 24.686], [6.337, 0.328, 17.184], [0.407, 4.972, 19.954], [3.728, 0.655, 17.524], [7.412, 2.844, 20.589], [1.626, 3.148, 18.719], [0.422, 5.314, 22.876], [3.923, 6.789, 24.26], [0.51, 9.851, 16.111], [9.176, 9.446, 23.154], [5.514, 5.242, 19.157], [7.46, 8.235, 20.591], [5.646, 4.015, 21.069], [9.083, 5.206, 19.016], [2.246, 6.49, 20.951], [9.173, 5.637, 24.693], [0.424, 1.531, 24.264], [5.676, 9.45, 23.158], [5.892, 1.648, 20.006], [5.675, 5.641, 24.69], [3.925, 9.022, 18.973], [7.572, 4.938, 15.176], [3.544, 0.829, 20.018], [7.428, 0.063, 22.865], [5.674, 2.827, 24.638], [9.176, 2.823, 24.646], [2.174, 9.452, 23.154], [2.172, 8.08, 24.626], [0.424, 8.04, 22.674], [7.426, 6.786, 24.263], [0.424, 0.067, 22.868], [9.175, 4.196, 23.171], [7.434, 2.786, 22.684], [5.671, 8.081, 24.632], [3.806, 6.368, 19.111], [3.926, 8.041, 22.674], [9.014, 6.905, 20.202], [2.13, -0.256, 18.984], [2.181, 9.058, 20.912], [7.434, 9.737, 19.27], [5.363, -0.048, 19.022], [2.353, 2.84, 15.984], [7.43, 8.035, 22.676], [3.924, 5.313, 22.877], [4.001, 3.908, 19.111], [3.928, 0.067, 22.87], [5.675, 4.201, 23.168], [2.177, 2.826, 24.638], [0.567, 0.564, 17.651], [9.074, 3.97, 21.058], [0.175, 5.342, 16.235], [0.423, 6.788, 24.26], [7.315, 4.234, 19.102], [3.924, 7.822, 20.555], [9.174, 0.38, 24.684], [7.984, 7.885, 15.296], [7.427, 5.313, 22.877], [2.172, 4.199, 23.167], [3.927, 2.788, 22.681], [1.501, 6.937, 16.757], [9.589, 1.913, 14.042], [8.9, 1.69, 19.939], [10.485, 7.794, 15.945], [4.61, 5.348, 14.342], [0.378, 9.014, 19.104], [2.241, 5.078, 17.386], [7.941, 2.163, 14.265], [2.275, 3.706, 21.035], [2.283, 5.103, 19.408], [10.334, 2.851, 15.343], [9.807, 3.524, 18.078], [7.141, 9.388, 16.419], [9.962, 0.246, 14.544], [6.36, 9.732, 14.742], [5.113, 2.876, 15.928], [1.174, 6.778, 18.672], [9.76, 6.126, 13.772], [5.572, 5.436, 17.161], [0.887, 3.662, 16.952], [6.316, 8.223, 17.327], [8.916, 6.34, 15.554], [9.238, 9.322, 21.041], [5.76, 4.546, 15.594], [3.521, 1.393, 15.822], [2.125, 0.268, 15.284], [8.888, 9.826, 17.026], [2.484, 6.524, 15.172], [0.793, 0.908, 20.109]]}, "run_times": ["melt and quench of 2 cells with the learned potential PET-MAD, 64 runs (173 atoms): 2,261 to 5,002 s each on 4 vCPUs (AMD EPYC, Intel Xeon).", "r²SCAN relaxation, 128 runs (173 atoms): 143 to 1,154 s each on 16 vCPUs (AMD EPYC, Intel Xeon).", "HSE06 single point, 4 runs (173 atoms): 465 to 1,065 s each on 16 vCPUs (AMD EPYC, Intel Xeon)."]}